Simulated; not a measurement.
{"formula": "VCrGaN", "space_group": "P-3m1", "property": "magnetic moments under pressure", "method": {"name": "r²SCAN, from cells of slightly less and more volume with the shape and atoms relaxed, at 0 K", "program": "dft", "known_error": "In our tests of r²SCAN on three strongly magnetic metals, the net moment's fall with pressure was within 12% of the measured one in two of them, but three times too small in YFe₂, and in 29 crystals whose d ln m/d ln V was 1 or more, another meta-GGA found no magnetic order in half, and typically differed by a factor of two in the rest."}, "notes": ["The remaining notes are on the crystal's structure and ground state.", "r²SCAN can give a metal moments that are too large, or that the real one lacks, and can choose the wrong order."], "caution": "The crystal's structure or ground state is in some doubt; see the notes after the results.", "values": {"log_moment_slope_with_log_volume": 1.97, "hydrostatic_bulk_modulus_GPa": 148}, "structure": {"cell": {"a": 2.897, "c": 12.913}, "sites": [["V", "2d", "1/3", "2/3", 0.0858], ["Cr", "2d", "1/3", "2/3", 0.4111], ["Ga", "2d", "1/3", "2/3", 0.7518], ["N", "1a", 0, 0, 0], ["N", "1b", 0, 0, 0.5]], "relaxed_in": "r²SCAN", "starting_structure": "a calculated one from the Open Quantum Materials Database"}, "ground_state": {"method": "r²SCAN", "program": "dft", "energy_above_hull_meV_per_atom": 75, "magnetic_order": "antiferromagnetic"}, "notes_on_the_results": {"notes": ["With 2% less and more volume (steps of 0.02 in ln V), and the shape and atoms relaxed, in the same magnetic order, the pressure changes by +3.10 and −2.83 GPa, which is a bulk modulus of 148 GPa. Each 1% of volume changes a by 0.37% and c by 0.25%.", "The integral of the spin density's size, which is 1.03 μB per atom, changes by −4.01% when squeezed and by +3.87% when stretched, so d ln m/d ln V is 1.97.", "The remaining notes are on the crystal's structure and ground state.", "A non-collinear magnetic order, of which none was calculated, is likely to be lower.", "In its magnetic order, a distortion strains the crystal by up to 0.3% and shifts atoms by up to 0.04 Å, which is averaged out in the structure that is given."]}, "run_times": {"this_property": ["r²SCAN relaxation in a fixed cell, 7 runs (32 atoms, 240 k-points, spin-polarised): from 2.4 min (2 steps) to 6.2 min (5 steps) on 16 vCPUs (Intel Xeon), summing to 25 min."]}}